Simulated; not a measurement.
{"formula": "Ba2Sr2Ca", "space_group": "Immm", "property": "relaxed structure and formation energy", "method": {"name": "r²SCAN", "program": "dft", "known_error": "On alloys and other crystals with few anions or none in our tests, it missed measured formation enthalpies by 0.05 eV per atom and volumes by 1.5% on average. Its competing phases and elements may have used any of our builds. Put on one zero, their energies agreed within 0.13 meV per atom in nine of ten, but about one magnetic run in fifty ended in another state."}, "notes": ["A learned potential took the relaxation's first steps, and DFT finished it. No distortion of lower symmetry was looked for, except any that an order of spins or orbitals brings, so the crystal may be unstable against one.", "The hull is built from a list of measured and predicted phases of these elements, in the same method. Most of those were relaxed by a learned potential and then loosely by DFT, which in a few left the potential's cell as it was.", "The states at the Fermi level are averaged over about 0.1 eV.", "The formation energy is relative to bcc Ba, fcc Sr (ferromagnetic in r²SCAN, unlike the real metal; the moments lower that metal by about 8 meV per Sr atom) and fcc Ca.", "Our list of phases has no other structure of this formula, so none was compared."], "caution": "Some of these results are doubtful; see the notes after them.", "values": {"formation_energy_eV_per_atom": 0.033, "energy_above_hull_meV_per_atom": 49, "cohesive_energy_eV_per_atom": 1.92, "band_gap_eV": 0.0, "states_at_fermi_level_per_eV_per_atom": 0.48, "unenhanced_sommerfeld_coefficient_mJ_per_K2_per_mol_of_atoms": 1.12, "density_g_per_cm3": 2.86, "volume_Å3_per_atom": 56.81, "magnetic_order": "ferrimagnetic", "kind_of_order_is_decided_in_this_method": false, "net_moment_μB_per_formula_unit": 0.01, "dimensions_of_bonding": 3, "is_polar": false, "nearest_neighbours_Å": {"Sr–Sr": 3.85, "Ba–Sr": 4.05, "Ca–Ca": 4.13}, "neighbours": {"Ba": "4 Sr (2 at 4.05 and 2 at 4.54 Å), 6 Ba (2 at 4.13 and 4 at 4.41 Å) and 2 Ca at 4.60 Å [anticuboctahedron]", "Sr": "3 Sr (1 at 3.85 and 2 at 4.13 Å), 4 Ba (2 at 4.05 and 2 at 4.54 Å) and 4 Ca at 4.43 Å", "Ca": "2 Ca at 4.13 Å, 8 Sr at 4.43 Å and 4 Ba at 4.60 Å"}, "lowest_mixture_of_other_formulas": [{"formula": "Sr2Ca", "space_group": "P-3m1", "share_of_atoms": 0.508, "formation_energy_eV_per_atom": -0.01, "structure_is_from": "our own calculations"}, {"formula": "Ba13Sr2", "space_group": "P-1", "share_of_atoms": 0.462, "formation_energy_eV_per_atom": -0.022, "structure_is_from": "Alexandria"}, {"formula": "Ca", "share_of_atoms": 0.031}], "energy_above_that_mixture_meV_per_atom": 49}, "structure": {"cell": {"a": 4.125, "b": 6.832, "c": 20.157}, "sites": [["Ba", "4i", 0, 0, 0.2037], ["Sr", "4j", 0.5, 0, 0.4045], ["Ca", "2b", 0, 0.5, 0.5]], "relaxed_in": "r²SCAN", "before_relaxation": {"source": "a calculated one from the Alexandria database", "space_group": "Immm", "cell": {"a": 4.062, "b": 6.919, "c": 19.545}, "sites": [["Ba", "4i", 0, 0, 0.2025], ["Sr", "4j", 0.5, 0, 0.4027], ["Ca", "2b", 0, 0.5, 0.5]]}}, "notes_on_the_results": {"notes": ["A rougher run with slight opposed spins ended close enough in energy to parallel spins that those may not be the lowest, so the kind of order isn't decided.", "DFT often gives a metal weak moments that the real one lacks, so this one's may not be real."]}, "run_times": {"relaxation_and_ground_state": ["The learned potential PET-MAD, first guess at the structure, which DFT may not use (5 atoms): 14 s on 4 vCPUs (AMD EPYC).", "r²SCAN single point, 8 runs: from 9 s (5 atoms, 135 k-points, light settings) to 61 s (5 atoms, 135 k-points, spin-polarised, light settings) on 4 vCPUs (Intel Xeon), summing to 4.6 min.", "r²SCAN single point, 2 runs (10 atoms, 60 k-points, spin-polarised, light settings): 13 s each on 16 vCPUs.", "r²SCAN relaxation, 4 runs (5 atoms): from 10 s (200 k-points, 6 steps) to 44 s (200 k-points, spin-polarised, 5 steps) on 16 vCPUs, summing to 89 s.", "r²SCAN single point with band energies (5 atoms, 320 k-points, bands at 164 k-points, spin-polarised): 23 s on 16 vCPUs (AMD EPYC).", "Together these used 56 vCPU-minutes."]}}